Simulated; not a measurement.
{"material": "amorphous Mg₂Ta₂O₇ on 4H-SiC", "family": "amorphous insulators on GaN and silicon carbide", "design": {"channel": "4H-SiC", "host": "Ta", "guest": "Mg", "share": 0.5, "nitrogen": 0}, "what": "one cell of amorphous Mg₂Ta₂O₇", "formula": "Mg20Ta20O70", "method": "Quenched from the melt with the learned potential PET-MAD, which also gave the vibrations, and relaxed with its cell in r²SCAN (our DFT code). The gap with vibrations is from one snapshot, so its difference from the gap at rest is noisy. A gap is at Γ. It passes over one filled level for every 20 anions, and up to as many empty ones that are spread over fewer than ten atoms. The optical permittivity is from r²SCAN in VASP.", "check_against_measurements": {"summary": "Barriers for holes were compared with 18 photoemission values from three groups, mostly of simple oxides on GaN. A change of insulator within one group's values was 0.63 eV off, against 1.03 eV for predicting no change, but among the metal oxides alone it was hardly better than predicting no change. Barriers for electrons failed the same check (1.6 eV off, no better than no change), and oxynitrides, the interface's own dipole and the other properties are unchecked.", "properties": {"barrier for holes": {"bar": "missed, with an error in a change of 0.63 eV, where 0.5 was allowed and predicting no change gives 1.03", "least_change_taken_as_resolved": "0.65 eV"}}, "failed": {"barrier for electrons": "an error in a change of 1.63 eV, against a bar of 0.50 and 1.60 for predicting no change"}}, "known_limit": "Against 12 measured cases on GaN and SiC, ten of this method's conduction edges were within about 0.8 eV, as often high as low. MgO's was about 3 eV too low, and that of an oxide of Al and Ti 1.5 eV too high. So a change in the barrier for electrons between insulators was no better than predicting none.", "caveats": ["By our own rule, a cell is partly crystallised if its cations' strongest Bragg peak is over half a perfect crystal's. Glassy ones have 0.15 to 0.4 of it, and some lie between.", "The hybrid's gaps of these glasses can miss those of real films by about 2 eV either way. Silica's is 9.9 eV against a measured 8.9 (Afanas'ev and Stesmans, 2000), and MgO's barriers on GaN are 2.3 eV for holes and 0.1 for electrons, against a measured 1.2 and 2.8 (Supardan and colleagues, 2019)."], "quench_ps": 14.7, "partly_crystallised": false, "density_g_cm3": 5.93, "optical_permittivity_zz": 3.498, "gap_ev": {"r2scan": 4.439, "hse06": 5.538, "dielectric_dependent_pbe0": 6.652, "dielectric_dependent_pbe0_with_vibrations": 6.301}, "cations": {"Mg": {"anions_around": 5.0, "median_bond_angstrom": 2.055}, "Ta": {"anions_around": 5.55, "median_bond_angstrom": 1.948}}, "largest_force_left_ev_angstrom": 0.042, "structure_from_learned_potential": {"lattice_angstrom": [[11.384, 0.0, 0.0], [0.0, 11.384, 0.0], [0.0, 0.0, 11.384]], "sites_fractional": [["Mg", 0.3479, 0.4528, 0.6337], ["O", 0.5572, 0.7461, 0.8268], ["O", 0.9221, 0.9405, 0.6793], ["Ta", 0.8397, 0.7375, 0.0853], ["O", 0.6046, 0.9592, 0.699], ["Ta", 0.499, 0.9088, 0.5843], ["O", 0.1645, 0.3073, 0.9533], ["O", 0.2708, 0.5169, 0.3348], ["Ta", 0.4327, 0.6513, 0.8574], ["O", 0.8098, 0.2309, 0.7384], ["O", 0.4446, 0.6246, 0.0177], ["O", 0.6498, 0.3939, 0.151], ["O", 0.1517, 0.3805, 0.4593], ["Ta", 0.9916, 0.5131, 0.7909], ["O", 0.7051, 0.3438, 0.5121], ["Mg", 0.6723, 0.6921, 0.4487], ["O", 0.3043, 0.1444, 0.082], ["Ta", 0.1824, 0.2555, 0.7755], ["O", 0.0717, 0.5567, 0.9312], ["O", 0.9648, 0.7816, 0.9996], ["Ta", 0.8938, 0.1748, 0.1583], ["O", 0.4298, 0.3335, 0.2047], ["O", 0.2391, 0.5752, 0.5906], ["Ta", 0.5776, 0.2537, 0.2179], ["O", 0.0122, 0.6766, 0.7478], ["Mg", 0.0524, 0.4346, 0.0538], ["O", 0.5529, 0.7569, 0.5806], ["Mg", 0.6838, 0.1113, 0.7085], ["O", 0.5481, 0.2172, 0.3715], ["Ta", 0.1692, 0.8566, 0.4506], ["O", 0.1318, 0.692, 0.3523], ["O", 0.8022, 0.5738, 0.3678], ["Ta", 0.2892, 0.312, 0.0664], ["Mg", 0.0637, 0.8539, 0.163], ["Ta", 0.2041, 0.6076, 0.2043], ["O", 0.045, 0.7797, 0.5313], ["Mg", 0.9375, 0.7049, 0.3922], ["Mg", 0.2966, 0.3379, 0.3543], ["O", 0.5381, 0.935, 0.4233], ["O", 0.1208, 0.0051, 0.107], ["O", 0.5142, 0.8867, 0.163], ["O", 0.2528, 0.483, 0.0996], ["Mg", 0.2696, 0.1055, 0.5374], ["O", 0.9314, 0.1461, 0.5027], ["O", 0.5654, 0.252, 0.7059], ["Ta", 0.8612, 0.1623, 0.8712], ["Mg", 0.6665, 0.9659, 0.1224], ["O", 0.1577, 0.9779, 0.5588], ["O", 0.1184, 0.9349, 0.3169], ["O", 0.7649, 0.2431, 0.9942], ["Mg", 0.3582, 0.779, 0.0738], ["Mg", 0.4227, 0.0249, 0.1047], ["O", 0.3419, 0.7247, 0.2363], ["Mg", 0.0226, 0.0711, 0.6358], ["O", 0.8198, 0.7643, 0.5115], ["O", 0.3363, 0.8364, 0.4531], ["Mg", 0.5076, 0.4705, 0.0723], ["O", 0.8977, 0.3548, 0.4103], ["O", 0.1812, 0.735, 0.0879], ["O", 0.437, 0.0995, 0.5636], ["O", 0.0489, 0.5392, 0.2029], ["Ta", 0.7941, 0.2135, 0.4449], ["Ta", 0.1498, 0.5429, 0.4624], ["O", 0.4114, 0.3475, 0.5107], ["O", 0.2928, 0.7355, 0.8506], ["O", 0.36, 0.9057, 0.6867], ["O", 0.5681, 0.1192, 0.1264], ["O", 0.7186, 0.8305, 0.0239], ["Ta", 0.9093, 0.7859, 0.6507], ["Mg", 0.1103, 0.7273, 0.9142], ["O", 0.1973, 0.2807, 0.2085], ["O", 0.8914, 0.4252, 0.9006], ["O", 0.6832, 0.1267, 0.5337], ["O", 0.1353, 0.8996, 0.8673], ["O", 0.2208, 0.1613, 0.3876], ["Ta", 0.4557, 0.8306, 0.3111], ["O", 0.9847, 0.5558, 0.4884], ["Mg", 0.6925, 0.8704, 0.8412], ["Mg", 0.5009, 0.3606, 0.8241], ["O", 0.8695, 0.4922, 0.6731], ["Mg", 0.0611, 0.2409, 0.4228], ["O", 0.3265, 0.3235, 0.7506], ["Mg", 0.8992, 0.4704, 0.2658], ["O", 0.0226, 0.1396, 0.8052], ["O", 0.8999, 0.3581, 0.1353], ["O", 0.6323, 0.452, 0.9251], ["O", 0.8061, 0.5736, 0.0794], ["Ta", 0.2002, 0.0934, 0.2283], ["O", 0.7803, 0.7499, 0.7526], ["O", 0.3329, 0.9971, 0.2511], ["Ta", 0.2903, 0.9333, 0.8337], ["O", 0.9055, 0.7783, 0.2302], ["O", 0.013, 0.1576, 0.2667], ["O", 0.4253, 0.3499, 0.9774], ["O", 0.1547, 0.1966, 0.6259], ["Ta", 0.5279, 0.2352, 0.5451], ["O", 0.0952, 0.3993, 0.7375], ["O", 0.974, 0.1624, 0.0136], ["Mg", 0.0975, 0.0571, 0.9471], ["O", 0.5633, 0.7154, 0.3259], ["O", 0.3812, 0.9199, 0.9699], ["Mg", 0.6441, 0.6622, 0.6941], ["O", 0.4563, 0.5242, 0.7547], ["O", 0.2537, 0.0971, 0.8364], ["O", 0.8195, 0.0317, 0.1506], ["Ta", 0.7653, 0.4142, 0.0117], ["O", 0.6788, 0.5619, 0.5629], ["O", 0.7552, 0.2124, 0.2785], ["Ta", 0.815, 0.4829, 0.5149], ["O", 0.766, 0.0316, 0.8604]]}, "structure_after_r2scan": {"lattice_angstrom": [[11.326, -0.064, -0.088], [-0.064, 11.238, 0.015], [-0.088, 0.015, 11.496]], "sites_fractional": [["Mg", 0.3541, 0.457, 0.6297], ["O", 0.5542, 0.7503, 0.8285], ["O", 0.9206, 0.9347, 0.6811], ["Ta", 0.839, 0.7409, 0.0827], ["O", 0.6048, 0.9593, 0.7009], ["Ta", 0.4979, 0.9089, 0.5855], ["O", 0.1688, 0.3053, 0.9478], ["O", 0.2729, 0.5182, 0.3352], ["Ta", 0.4314, 0.6522, 0.8579], ["O", 0.8132, 0.2345, 0.7321], ["O", 0.4459, 0.6263, 0.0176], ["O", 0.6546, 0.3952, 0.1488], ["O", 0.1507, 0.38, 0.4544], ["Ta", 0.9891, 0.5098, 0.7946], ["O", 0.7039, 0.3376, 0.5101], ["Mg", 0.6648, 0.6891, 0.4537], ["O", 0.3012, 0.1442, 0.0785], ["Ta", 0.1853, 0.257, 0.7731], ["O", 0.061, 0.5568, 0.9377], ["O", 0.9657, 0.7914, 0.0038], ["Ta", 0.8949, 0.1723, 0.1572], ["O", 0.4329, 0.3364, 0.1978], ["O", 0.2409, 0.5766, 0.5879], ["Ta", 0.5799, 0.2546, 0.2174], ["O", 0.0141, 0.6773, 0.7533], ["Mg", 0.054, 0.4354, 0.0615], ["O", 0.5502, 0.7544, 0.5821], ["Mg", 0.6876, 0.1121, 0.7066], ["O", 0.5491, 0.2198, 0.3695], ["Ta", 0.1676, 0.8575, 0.4528], ["O", 0.1334, 0.6942, 0.353], ["O", 0.7961, 0.5666, 0.368], ["Ta", 0.2918, 0.3138, 0.0638], ["Mg", 0.062, 0.8541, 0.165], ["Ta", 0.2041, 0.6093, 0.2064], ["O", 0.0425, 0.7773, 0.5309], ["Mg", 0.9308, 0.7049, 0.3922], ["Mg", 0.2949, 0.3388, 0.3541], ["O", 0.5412, 0.9354, 0.4262], ["O", 0.1167, 0.0074, 0.1107], ["O", 0.5117, 0.8861, 0.1629], ["O", 0.2449, 0.4824, 0.0998], ["Mg", 0.2698, 0.1087, 0.5408], ["O", 0.9291, 0.1349, 0.5024], ["O", 0.5677, 0.2544, 0.7032], ["Ta", 0.8644, 0.1734, 0.869], ["Mg", 0.6649, 0.9658, 0.1198], ["O", 0.1573, 0.9784, 0.5619], ["O", 0.1182, 0.9368, 0.319], ["O", 0.7621, 0.2386, 0.997], ["Mg", 0.3643, 0.7788, 0.0771], ["Mg", 0.4208, 0.0268, 0.1038], ["O", 0.3407, 0.7265, 0.239], ["Mg", 0.0217, 0.0678, 0.6399], ["O", 0.8167, 0.7571, 0.513], ["O", 0.3364, 0.8409, 0.4539], ["Mg", 0.5137, 0.4723, 0.0689], ["O", 0.8971, 0.3491, 0.4184], ["O", 0.1818, 0.7364, 0.0891], ["O", 0.4389, 0.0986, 0.5617], ["O", 0.0475, 0.5395, 0.2095], ["Ta", 0.7937, 0.2053, 0.4427], ["Ta", 0.1496, 0.5441, 0.4606], ["O", 0.4126, 0.3487, 0.5083], ["O", 0.2901, 0.7349, 0.8489], ["O", 0.3602, 0.9043, 0.6873], ["O", 0.5681, 0.12, 0.1254], ["O", 0.7162, 0.8326, 0.0201], ["Ta", 0.9071, 0.7788, 0.6525], ["Mg", 0.1067, 0.7295, 0.9173], ["O", 0.2005, 0.2791, 0.2067], ["O", 0.8922, 0.4049, 0.8966], ["O", 0.6815, 0.1221, 0.5332], ["O", 0.1348, 0.9034, 0.8689], ["O", 0.2222, 0.1612, 0.3893], ["Ta", 0.4561, 0.8348, 0.3132], ["O", 0.983, 0.5535, 0.4835], ["Mg", 0.6958, 0.871, 0.8379], ["Mg", 0.5024, 0.3619, 0.8217], ["O", 0.8688, 0.4999, 0.6728], ["Mg", 0.0612, 0.2344, 0.4315], ["O", 0.3296, 0.3275, 0.7464], ["Mg", 0.9039, 0.4628, 0.2761], ["O", 0.0254, 0.143, 0.8065], ["O", 0.9002, 0.3593, 0.138], ["O", 0.6339, 0.4529, 0.9238], ["O", 0.8114, 0.5755, 0.0632], ["Ta", 0.2009, 0.0954, 0.2298], ["O", 0.7765, 0.743, 0.7513], ["O", 0.336, 0.0008, 0.2517], ["Ta", 0.2905, 0.9324, 0.8327], ["O", 0.902, 0.7755, 0.2303], ["O", 0.0122, 0.1601, 0.2694], ["O", 0.4238, 0.3565, 0.9728], ["O", 0.1504, 0.2006, 0.6231], ["Ta", 0.5313, 0.2377, 0.5434], ["O", 0.0976, 0.404, 0.7392], ["O", 0.9754, 0.1663, 0.0145], ["Mg", 0.101, 0.0619, 0.9504], ["O", 0.5623, 0.717, 0.3264], ["O", 0.3809, 0.9211, 0.9697], ["Mg", 0.6345, 0.6519, 0.6968], ["O", 0.4647, 0.5295, 0.7507], ["O", 0.2587, 0.0997, 0.8303], ["O", 0.8211, 0.0262, 0.152], ["Ta", 0.7672, 0.4117, 0.0108], ["O", 0.6716, 0.5545, 0.563], ["O", 0.7566, 0.2101, 0.2759], ["Ta", 0.8107, 0.481, 0.5157], ["O", 0.7733, 0.0366, 0.8575]]}, "run_times": ["r²SCAN and HSE06 on the channel's crystal in our DFT code (8 atoms): 8 s on 16 vCPUs (Intel Xeon).", "melt, quench and vibrations of the glass with PET-MAD, 6 runs (110 atoms): 1,496 to 3,610 s each on 4 vCPUs (AMD EPYC).", "r²SCAN relaxation of the glass in our DFT code, 6 runs (110 atoms): 138 to 618 s each on 16 vCPUs (AMD EPYC, Intel Xeon).", "levels of the glass in our DFT code, once with HSE06 and twice with dielectric-dependent PBE0, 6 runs (110 atoms): 251 to 332 s each on 16 vCPUs (AMD EPYC).", "melt and quench of the insulator on the channel with PET-MAD, 10 runs (279 atoms): 734 to 1,786 s each on 16 vCPUs (AMD EPYC, Intel Xeon).", "r²SCAN relaxation of the stack in our DFT code, 10 runs (375 atoms): 192 to 468 s each on 16 vCPUs (AMD EPYC, Intel Xeon)."]}